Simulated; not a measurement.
{"formula": "K4Sc3RuO8", "space_group": "R-3m", "property": "band gap", "method": {"name": "HSE06, without phonons or spin–orbit coupling", "program": "dft", "known_error": "In our one test on a magnet of a 4d or 5d metal HSE06's gap was about 2 eV wider than the measured one, and in 44 magnetic insulators of 3d metals it missed by 0.7 eV on average."}, "notes": ["An atomic sphere holds only a third to three quarters of a 4d or 5d ion's spin.", "The remaining notes are on the crystal's structure and ground state.", "r²SCAN can choose the wrong magnetic order, or give one to a crystal that really has none."], "caution": "The crystal's structure or ground state is in some doubt; see the notes after the results.", "values": {"band_gap_eV": 2.19, "gap_type": null, "least_direct_gap_eV": null, "sizes_of_the_largest_moments_within_atomic_spheres_μB": {"Ru": 0.68}}, "structure": {"cell": {"a": 6.376, "c": 18.219}, "sites": [["K", "3a", 0, 0, 0], ["K", "9e", 0.5, 0, 0], ["Sc", "9d", 0.5, 0, 0.5], ["Ru", "3b", 0, 0, 0.5], ["O", "6c", 0, 0, 0.2261], ["O", "18h", 0.1667, 0.8333, 0.1067]], "relaxed_in": "r²SCAN", "starting_structure": "a calculated one from the Alexandria database"}, "ground_state": {"method": "r²SCAN", "program": "dft", "energy_above_hull_meV_per_atom": 45, "band_gap_eV": 0.63, "magnetic_order": "antiferromagnetic"}, "notes_on_the_results": {"notes": ["Whether the gap is direct is left open, since the calculated cell, of 32 atoms, is nearly 8 copies of a smaller one, whose bands it folds together.", "The remaining notes are on the crystal's structure and ground state.", "A distortion to a lower symmetry strains the crystal by up to 0.4% and shifts atoms by up to 0.05 Å, which is averaged out in the structure that is given.", "The ground state leaves out spin–orbit coupling, which is strong on Ru, and can change or remove the moments, and with them the order and any gap."]}, "run_times": {"this_property": ["HSE06 single point with band energies (32 atoms, 18 k-points, bands at 6 k-points, spin-polarised): 1.9 min on 16 vCPUs (Intel Xeon)."]}}